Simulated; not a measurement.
{"formula": "CdI2", "space_group": "P3m1", "property": "orbital make-up of the electronic states", "method": {"name": "r²SCAN+rVV10, with Löwdin's projections of the states", "program": "our DFT code", "known_error": "In our tests on 61 crystals, our DFT code and VASP agreed within 0.05 eV on a centre and 1 point on a share nine times in ten, but another choice of orbitals often changes a share by 10 to 60% of itself, and typically moves a centre by 0.1 eV, or by 0.3 for an early metal's d and 0.7 for a metal's p."}, "notes": ["Our DFT code projects the states on free atoms' orbitals, made orthogonal by Löwdin's method, and our own script averages over energy, so counts and shares are approximate.", "A shell's centre is the mean energy of the middle 80% of its filled states, over all its element's atoms, and its marks are the means around their 10% and 90% points. Its count includes its share of the bonds, so a formally empty shell has one too.", "In our tests against measurement (in arXiv:1505.05245 and arXiv:2007.11150), r²SCAN put the d states of Zn and Cd 1.6 to 3.2 eV too high.", "Energies are from the valence-band top, and states are counted down to −17 eV. A shell may have gaps between its marks, so its centre is a mean and needn't be a level. Weight in a distant band can pull a mark far out, and the centre too.", "The shares of the highest filled and the lowest empty state are means over any states that are degenerate with them. Those within 0.3 eV can differ, since a flatter band nearby can outweigh that state.", "These states are calculated without spin–orbit coupling, which would split I 5p.", "The remaining notes are on the crystal's structure and ground state.", "The gap of a halide in r²SCAN+rVV10 is typically 25 to 35% too narrow, by our tests.", "With spin–orbit coupling a gap in r²SCAN+rVV10 is usually too narrow, so it needn't be nearer the real one than the gap without."], "caution": "Some of these results are doubtful; see the notes after them.", "structure": {"cell": {"a": 4.247, "c": 20.684}, "sites": [["Cd", "1a", 0, 0, 0], ["Cd", "1a", 0, 0, 0.3334], ["Cd", "1b", "1/3", "2/3", 0.6666], ["I", "1a", 0, 0, 0.5835], ["I", "1b", "1/3", "2/3", 0.2503], ["I", "1b", "1/3", "2/3", 0.9169], ["I", "1c", "2/3", "1/3", 0.0832], ["I", "1c", "2/3", "1/3", 0.4165], ["I", "1c", "2/3", "1/3", 0.7498]], "relaxed_in": "r²SCAN+rVV10", "starting_structure": "a calculated one from the Materials Project"}, "values": {"filled_shells": {"Cd 4d": {"electrons_per_atom": 10.0, "centre_eV": -7.71, "lower_mark_eV": -7.9, "upper_mark_eV": -7.6}, "I 5p": {"electrons_per_atom": 5.5, "centre_eV": -1.47, "lower_mark_eV": -3.4, "upper_mark_eV": -0.3}}, "shares_within_0.3_eV_of_the_valence_band_top_percent": {"I 5p": 97, "Cd 4d": 2, "the rest": 1}, "shares_within_0.3_eV_of_the_conduction_band_bottom_percent": {"I 5p": 32, "the rest": 68}, "shares_of_the_highest_filled_state_percent": {"I 5p": 97, "Cd 4d": 2}, "shares_of_the_lowest_empty_state_percent": {"I 5p": 31, "the rest": 69}}, "ground_state": {"method": "r²SCAN+rVV10", "program": "our DFT code", "energy_above_hull_meV_per_atom": 0, "magnetic_order": "none"}, "notes_on_the_results": {"notes": ["The rest of the states lies in shells that aren't named, such as most elements' outer s, or in no orbital, as between the atoms. At the conduction-band bottom it is so large that the named shells are a poor description. Most metals' empty p shells aren't projected on, so their neighbours' counts and shares take in part of that weight."]}, "run_times": {"this_property": ["Our DFT code, r²SCAN+rVV10 single point with density of states (9 atoms, 147 k-points, 675-point k-mesh for the density of states): 29 s on 16 vCPUs (AMD EPYC)."]}}